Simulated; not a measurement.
{"material": "Pm-3m SrHg(100) on Fm-3m VN(100)", "family": "joints between two conductors", "design": {"substrate": "VN", "film": "SrHg", "fit": 1}, "method": "One abrupt interface between two stoichiometric slabs in vacuum, at 0 K, with the film strained to the substrate. Indices are on the axes of each space group's standard setting. Each crystal was relaxed beforehand in r²SCAN+rVV10 in VASP. The learned potential PET-MAD ranked its faces and endings, and with D3 chose the arrangement, and but for magnetic metals and some other magnets set the film's thinning and inner displacements and each slab's far face, which DFT holds as they are. r²SCAN+rVV10 in our DFT code (PAW, 480 eV, dipole correction) relaxed up to 6 Å on each side of the interface, and the same atoms of each slab alone, for up to three pairs of endings. The values are those of the pair with the highest work of separation less the cost of its two cuts, which is the potential's less what the bare slabs gain in DFT.", "check_against_measurements": {"summary": "The works were compared with published values for 30 pairs. The 6 pairs of solid elements, whose values rest on estimated surface energies, were 0.27 J/m² off (root mean square), but the 24 of a metal on a carbide, nitride or boride, mostly measured as liquid drops and then raised by 28% (the median by which the solid metals' calculated surface energies exceed their liquids' measured surface tensions), were 1.3 J/m² too high on average, and their differences hardly beat predicting none (1.15 against 1.26 J/m²). The work functions of 41 faces, nearly all of elements, were 0.31 eV off, and 0.11 eV too low on average. Works between other compounds, and the distance, are unchecked. About a fifth of the library was added after this comparison: most of its magnets, ordered alloys and semimetals, every crystal of over 24 atoms, and those with Pr, Nd or a noble gas.", "properties": {"work of separation": {"bar": "missed, with an error in a change of 1.18 J/m², against a bar of 0.45 and 1.44 for predicting no change", "least_change_taken_as_resolved": "1.45 J/m²"}, "contact potential": {"bar": "missed, with an error in a change of 0.41 eV, against a bar of 0.30 and 0.82 for predicting no change", "least_change_taken_as_resolved": "0.45 eV"}}}, "warnings": ["VN is taken to have no magnetic order, and so has no spin here, whether or not r²SCAN would give it a moment.", "Nothing tests how far the two crystals would react in time, or whether this interface could be grown. Other faces, endings or oxygen contents can give very different values."], "substrate": {"formula": "VN", "space_group": "Fm-3m", "lattice_lengths_A": [4.099, 4.099, 4.099], "face": "(100)", "cells_in_the_ending": 1, "outer_planes_before_relaxing": "VN, VN at 2.0 Å", "on_the_relaxed_bare_face": "each element's outermost atom lies at a depth of 0.0 Å for N and 0.3 Å for V", "bare_work_function_eV": 3.82}, "film": {"formula": "SrHg", "space_group": "Pm-3m", "lattice_lengths_A": [3.949, 3.949, 3.949], "face": "(100)", "cells_in_the_ending": 1, "outer_planes_before_relaxing": "Sr, Hg at 2.0 Å", "on_the_relaxed_bare_face": "each element's outermost atom lies at a depth of 0.0 Å for Sr and 1.8 Å for Hg", "note": "The lattice lengths are the unstrained crystal's, and the bare levels the strained film's.", "bare_work_function_eV": 3.03}, "fit": "1 cell of SrHg(100) on 2 of VN(100), with [001] along [001], in 16.8 Å² and 30 atoms; the film is strained by +3.8% and +3.8% in the plane and −3.0% along its normal", "values": {"work_of_separation_J_per_m2": 1.29, "shortest_distance_across_A": 2.66, "contact_potential_eV": -0.79}, "standard_errors": {}, "definitions": {"work_of_separation_J_per_m2": "The energy to part the interface into two relaxed slabs, with the film still strained.", "shortest_distance_across_A": "The shortest distance between an atom of the substrate and one of the film.", "contact_potential_eV": "The film's work function less the substrate's, on the bare faces that join."}, "search": ["the learned potential PET-MAD, with D3's dispersion, relaxed 32 placings of 2 pairs of endings, and has a work of separation of 1.34 J/m² for this one", "VN ends, before relaxing and in one cell of its face, in VN, VN at 2.0 Å", "SrHg ends, before relaxing and in one cell of its face, in Sr, Hg at 2.0 Å"], "other_endings": ["in the same DFT with SrHg ending in Hg, Sr at 2.0 Å, which ranks 0.16 J/m² behind: contact potential +0.12 eV and work of separation 1.12 J/m², with a bare work function of 3.94 eV for SrHg and Hg–N nearest across (its joined cell's furthest atom, of Hg, moved 0.64 Å)"], "bonding": "shortest distance across 2.66 Å (Sr–N, the film's atom first); contacts within 1.17 times their covalent radii and 0.7 Å of both atoms' shortest: Sr–N 11.9 per nm² at 2.66–2.85 Å, Sr–V 11.9 per nm² at 3.14–3.19 Å", "structure": {"cell_A": [[2.899, 2.899, 0.0], [-2.899, 2.899, 0.0], [0.0, 0.0, 35.84]], "symbols": "V N V N V N V N V N V N V N V N V N V N V N V N Hg Sr Hg Sr Hg Sr", "substrate_atoms": 24, "positions_from_the_learned_potential_A": [[1.45, 1.45, 6.99], [0.0, 2.9, 6.74], [0.0, 5.79, 8.79], [-1.45, 4.35, 8.9], [-1.45, 4.35, 10.93], [0.0, 0.0, 10.93], [0.08, 5.58, 12.86], [-1.36, 4.2, 13.0], [-1.39, 4.19, 15.14], [0.07, 5.66, 14.98], [0.08, 5.63, 16.89], [-1.35, 4.23, 17.22], [-1.45, 1.45, 6.99], [-2.89, 2.9, 6.74], [0.0, 2.9, 8.79], [-1.45, 1.45, 8.9], [1.45, 4.35, 10.93], [0.0, 2.9, 10.93], [0.24, 2.85, 12.86], [-1.28, 1.38, 12.99], [-1.28, 1.42, 15.13], [0.16, 2.84, 14.98], [0.18, 2.87, 16.9], [-1.3, 1.37, 17.21], [1.19, 4.02, 29.1], [-1.7, 4.03, 27.39], [1.2, 4.03, 25.47], [-1.7, 4.03, 23.58], [1.2, 4.03, 21.7], [-1.69, 4.03, 19.77]], "relaxed_positions_A": [[1.45, 1.45, 6.99], [0.0, 2.9, 6.74], [0.0, 5.79, 8.79], [-1.45, 4.35, 8.9], [-1.45, 4.35, 10.93], [0.0, 0.0, 10.93], [0.06, 5.79, 12.9], [-1.46, 4.39, 13.0], [-1.41, 4.35, 15.09], [0.0, 5.84, 15.0], [-0.01, 5.68, 16.9], [-1.52, 4.36, 17.25], [-1.45, 1.45, 6.99], [-2.89, 2.9, 6.74], [0.0, 2.9, 8.79], [-1.45, 1.45, 8.9], [1.45, 4.35, 10.93], [0.0, 2.9, 10.93], [-0.09, 2.92, 12.9], [-1.45, 1.41, 12.99], [-1.48, 1.45, 15.08], [-0.0, 2.86, 15.0], [-0.02, 3.05, 16.88], [-1.4, 1.45, 17.25], [0.16, 4.44, 28.71], [-2.73, 4.44, 26.99], [0.17, 4.45, 25.08], [-2.74, 4.45, 23.27], [0.16, 4.45, 21.51], [-2.72, 4.43, 19.62]], "largest_force_eV_per_A": 0.069}, "run_times": ["structure search with the learned potential PET-MAD and D3 (30 atoms): 118 s on 16 vCPUs (AMD EPYC).", "r²SCAN+rVV10 relaxation of a slab in our DFT code, 4 runs (24 to 30 atoms): 50 to 270 s each on 16 vCPUs (AMD EPYC, Intel Xeon).", "r²SCAN+rVV10 single point of a slab in our DFT code, 3 runs (24 to 30 atoms): 12 to 51 s each on 16 vCPUs (AMD EPYC).", "r²SCAN+rVV10 relaxation of a slab in our DFT code, 2 runs (6 atoms): 12 to 36 s each on 16 vCPUs (AMD EPYC).", "r²SCAN+rVV10 single point of a slab in our DFT code, 2 runs (6 atoms): 10 to 29 s each on 16 vCPUs (AMD EPYC, Intel Xeon)."]}